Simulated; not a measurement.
{"formula": "SrLaPt2Zn2", "space_group": "P-3m1", "property": "optical response and colour of a metal", "method": {"name": "r²SCAN", "program": "dft", "known_error": "In our tests on 21 metals, its reflectance near 633 nm missed the measured one by 4 percentage points in the median, but by 19 to 28 in copper, TiN and AuAl₂, and in an earlier test by 38 in VN."}, "notes": ["The spectrum is that of independent particles, without local fields or spin–orbit coupling. The free electrons' damping isn't calculated, but taken as 0.1 eV. The transitions between bands are smeared by 0.1 eV, and their lifetimes, which would smooth peaks and dips, are left out.", "A reflectance is a flat surface's at normal incidence, and the colour is that of its mirror reflection in daylight. They and ε are means over polarisations. The film is free-standing and has that mean ε, and the sunlight is AM1.5G. The sphere is far smaller than the wavelength, and a value for a range is a mean over photon energy. The dip is the lowest clear local minimum from 390 to 750 nm, and its place is only rough.", "r²SCAN misplaces the f levels of La, so the transitions from or to them are unreliable.", "The lowest plasmon is taken as the first energy at which ε₁ rises through zero with an ε₂ under 2, or under 5 if that zero is sharp. The strongest peak of energy loss can lie far higher. Over 8 eV ε₁ often grazes zero, so the plasmon can be many eV wide, and another zero could have counted. Its energy hasn't been tested against measurement."], "values": {"unscreened_plasma_energy_of_free_electrons_eV": 4.35, "least_unscreened_plasma_energy_over_polarisations_eV": 3.37, "polarisation_of_plasmon_and_onset": "across c", "lowest_plasmon_eV": 11.81, "interband_onset_eV": null, "reflectance_percent": {"450 nm": 45, "550 nm": 53, "633 nm": 61, "650 nm": 61}, "permittivity_at_633_nm": {"ε1": -8.5, "ε2": 13}, "dip_in_reflectance": {"wavelength_nm": 480, "reflectance_percent": 42}, "interband_ε2": {"0.5 eV": 46, "0.75 eV": 25, "1 eV": 28, "1.25 eV": 24, "1.5 eV": 24, "2 eV": 12, "3 eV": 9.2, "5 eV": 4.2}, "plasmonic_quality_−ε1/ε2_at_633_nm": 0.65, "colour_CIELAB": {"L*": 78, "a*": 4, "b*": 10, "C*": 11}, "sunlight_absorbed_by_an_opaque_piece_percent": 41, "daylight_through_a_10_nm_film_percent": 41, "width_of_hyperbolic_range_eV": 0.0, "absorption_of_a_small_sphere_in_water_um2_per_um3": {"400 to 700 nm": 23, "700 to 1350 nm": 6.3}, "mean_interband_ε2_from_800_to_2500_nm": 27}, "structure": {"cell": {"a": 4.416, "c": 8.189}, "sites": [["Sr", "1a", 0, 0, 0], ["La", "1b", 0, 0, 0.5], ["Pt", "2d", "1/3", "2/3", 0.2736], ["Zn", "2d", "1/3", "2/3", 0.7441]], "relaxed_in": "r²SCAN", "starting_structure": "a calculated one from the Alexandria database"}, "ground_state": {"method": "r²SCAN", "program": "dft", "energy_above_hull_meV_per_atom": 7, "magnetic_order": "none"}, "notes_on_the_results": {"notes": ["The free electrons' plasma energy is 4.35 eV (4.8 across c and 3.4 along c). The plasmon is given for light polarised across c, where the crystal conducts best. That polarisation's ε₁ first rises through zero at 8.25 eV, but with an ε₂ of 2.1 that is too damped to count as a plasmon. With such a loss a zero counts only if its width is under a fifth of its energy, and this one's width is 2.82 eV. The lowest zero that is sharp, or has little loss, is the plasmon at 11.81 eV.", "Up to 8 eV, the mean ε₂ of the transitions between bands has local peaks of 10 at 3.8 eV and 3.5 at 7.4 eV. For light polarised across c, the ε₂ of the transitions between bands is already over 1 at 0.3 eV, the lowest energy that is looked at, so no onset is given. A clear window, in which it stays under 1 just above the plasmon, is looked for only where the plasmon lies under 5 eV.", "At 633 nm, by axis, ε is −12 + 15i across c and −1.0 + 9.6i along c. Depending on the polarisation, it reflects 69% across c and 44% along c, a contrast of 25 points.", "The absorption of a small sphere of it in water has no strong, clear peak between 0.5 and 5 eV, but rises to 109 μm² per μm³ by 5 eV. The sphere's plasmon needs ε₁ near −3.5 and a small ε₂.", "From 5.33 eV to 7.36 eV, ε₁ is negative for one polarisation and positive for another, and that is the widest of several such stretches. But to count as hyperbolic it has to be larger in size than ε₂ in both, and no such range is 0.05 eV wide. Within that stretch it comes nearest at 6.84 eV, where ε is −0.91 + 2.2i across c and 1.3 + 3.1i along c."]}, "run_times": {"this_property": ["r²SCAN single point with independent-particle optics (6 atoms, 576 k-points, 109 bands, k·p interpolation between the k-points): 72 s on 4 vCPUs (AMD EPYC)."]}}